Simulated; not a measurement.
{"formula": "Cs2Ag2ZrSe4", "space_group": "C222", "property": "spin–orbit splittings at the band edges", "method": {"name": "r²SCAN with spin–orbit coupling", "program": "dft", "known_error": "In our tests on 11 semiconductors with no atom heavier than tellurium, r²SCAN's split-off energies were typically 5% under the measured ones (in Carrier and Wei, arXiv:cond-mat/0403409), while its gaps are usually too narrow, and its spin splittings have had only one test against measurement (Sakano et al., arXiv:1205.3005)."}, "notes": ["The bands, and so the gap, were made self-consistent with spin–orbit coupling, with no atom moved.", "Coordinates of k are in the reciprocal axes of the conventional cell.", "The remaining notes are on the crystal's structure and ground state.", "r²SCAN+rVV10 puts Cu's and Ag's filled d levels too high, so such a compound's gap is typically 0.6 to 1.1 eV too narrow, and can close."], "values": {"r²SCAN_gap_without_the_coupling_eV": 2.26, "r²SCAN_gap_with_the_coupling_eV": 2.24, "valence_top_at": "near k = (0.5, 0.17, 0.5)", "conduction_bottom_at": "zone-boundary point k = (0, 1, 0)", "valence_spin_splitting_meV": 17, "valence_spin_splitting_coefficient_α_eV_Å": 0.09, "conduction_spin_splitting_meV": 0, "conduction_spin_splitting_coefficient_α_eV_Å": 0.11}, "structure": {"cell": {"a": 6.268, "b": 14.301, "c": 6.261}, "sites": [["Cs", "4k", 0.25, 0.25, 0.2692], ["Ag", "2a", 0, 0, 0], ["Ag", "2c", 0.5, 0, 0.5], ["Zr", "2b", 0, 0.5, 0], ["Se", "8l", 0.2336, 0.3952, 0.768]], "relaxed_in": "r²SCAN+rVV10", "starting_structure": "a calculated one, made by putting other elements into a structure from the Materials Project or the Crystallography Open Database and relaxing it with the learned potential PET-OMat"}, "ground_state": {"method": "r²SCAN+rVV10", "program": "dft", "energy_above_hull_meV_per_atom": 0, "magnetic_order": "none"}, "notes_on_the_results": {"notes": ["Without the coupling, the valence edge at the zone-boundary point k = (0.5, 0.5, 0.5) has three levels within 290 meV. With it, the second pair of levels there lies 258 meV lower than the first, and the third 312 meV lower. The closest fit to one threefold level has a split-off energy of 68 meV. That doesn't count as a value, since unrelated levels can fit an energy so far under their spread by chance.", "Without the coupling, the conduction edge isn't a threefold level that lies clear of the other bands, so it gets no split-off energy.", "Spins at the valence edge: the band's two branches lie 17 meV apart. The edge lies 0.146 Å⁻¹ from the zone-boundary point k = (0.5, 0.5, 0.5), where time reversal makes them meet, and 7.8 meV higher than the band there. Near that point they part by 2αk, with a linear coefficient α of 0.09 eV Å along [1 1 0] and next to nothing across it. The spins keep mostly to one axis, along [3 −1 0]. Their component along it makes up 94% of their squared length, with each direction of k weighted by its splitting squared. The points that are equivalent to it, or nearly, have other axes, and over them all the share is 59%. Rashba's pattern makes up 44% of the spins' squared length, with the same weights.", "Spins at the conduction edge: the band's two branches lie within 1 meV of each other. Near the zone-boundary point k = (0, 1, 0) they part by 2αk, with a linear coefficient α of 0.11 eV Å along [1 0 0], 0.06 along [0 0 1], and next to nothing at right angles to both. The spins turn the opposite way to k as k goes round the point, in Dresselhaus's pattern. Their component along any one axis makes up at most 77% of their squared length, with each direction of k weighted by its splitting squared. Rashba's pattern makes up 0% of the spins' squared length, with the same weights."]}, "run_times": {"this_property": ["r²SCAN single point, 2 runs (9 atoms): 19 s (36 k-points) and 40 s (144 k-points) on 4 vCPUs (Intel Xeon).", "r²SCAN single point with band energies, 2 runs (9 atoms, 36 k-points): 35 s (bands at 30 k-points) and 52 s (bands at 63 k-points) on 4 vCPUs (Intel Xeon).", "r²SCAN+SOC single point with band energies (9 atoms, 36 k-points, with a search for the band edges over many further k-points): 36 s on 16 vCPUs (AMD EPYC).", "Together these used 19 vCPU-minutes."]}}